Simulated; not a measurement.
{"fragment": "W(OH)", "formula": "WHO", "face": "W(110)", "about": "Part of a network of reactions for the thermal atomic layer deposition of W on itself. The slab was cut from the crystal at rev-vdW-DF2's lattice (a = 3.172 Å), and is 6.7 Å thick, with its lowest 50% of atoms held. In rev-vdW-DF2's tests of this slab with Cl, CO and an adatom, a finer k-mesh than the energies' moved an energy of adsorption by up to 0.04 eV (2.1%), a wider cell (where the site was the same) by 0.010 eV (0.5%), and more held layers by 0.02 eV (0.8%), where the percentages are of those energies' mean size.", "method": "Plane-wave PAW DFT. rev-vdW-DF2 made the structures and vibrations, from starts that learned potentials proposed, and r²SCAN+rVV10, optB88-vdW and RPBE are single points on those structures. optB88-vdW is close kin to rev-vdW-DF2, so their agreement shows little, and RPBE has no dispersion, so it binds large fragments too weakly. A star marks what is adsorbed. Each fragment is alone in its cell on a clean face, where a film that grows is crowded and rough. Energies are electronic, with no zero-point energy unless they say so. The slab is W64, with its lowest 32 atoms held, in a cell of 1.14 nm² by 25 Å, with a dipole correction. Its k-mesh is 3×3 for structures and 3×3 for energies, which are extrapolated from a Gaussian smearing of 0.2 eV. Each energy had a search for lower electronic states. rev-vdW-DF2's also tested for a magnet, and the other methods have spin only where it found one. Free molecules and solids were relaxed in rev-vdW-DF2 too, in cells and meshes of their own, and each method has one cutoff for them and the slab. Atoms count as bonded within 1.22 times the sum of their covalent radii plus 0.1 Å, and hollows of different stacking aren't told apart. Wavenumbers are with the slab held still, so by the reduced mass the stretch of a bond to one of its atoms is too low, by up to about half where that atom is much the lighter.", "search": "The learned potential PET-MAD relaxed 40 starts, which were made by docking it at random sites. It then tried 16 changes to the lowest. Another learned potential relaxed 96 more starts. DFT relaxed 5 of the proposed structures.", "known_errors": ["Against 9 binding energies of H, O and small molecules on Ru, Rh and Ir, derived from measurements, the mean absolute error was 0.33 eV (29% of the mean size) in rev-vdW-DF2, 0.49 (43%) in r²SCAN+rVV10, 0.33 (29%) in optB88-vdW and 0.29 (25%) in RPBE. In rev-vdW-DF2, all of them were too strong. RPBE's error is mostly that of NH₃ and two alkanes, which it binds too weakly or not at all. In rev-vdW-DF2, 7 differences between them of over 0.2 eV (0.61 on average) were 25% off, and 100% had the right sign. So rev-vdW-DF2 missed our pass mark (0.2 eV and 25%, with differences under 50% off and 85% right in sign). Trends between faces are barely tested. No measured case had a halogen, a precursor or a large ligand, or was on Mo or a compound.", "In all 26 whole reactions that were checked against tabulated enthalpies (of metal halides, carbonyls and RuO₄), all four methods put the way from the gaseous precursor to the film too far uphill, by a mean 1.6 to 1.9 eV a molecule (47% to 57% of the mean size). Their spread doesn't show this error, and how it's shared among the steps is unknown.", "A random 75 early fragments were searched again, about three times as hard and from another seed. In rev-vdW-DF2 that found a state over 0.1 eV lower (3% of a mean formation energy) in 6 of them, by at most 0.8 eV. The larger ones among them had had about 50 to 65 starts on PET-MAD, where later ones have 112."], "formation_energy_eV": {"reaction": "W(solid) + H2O(g) → W(OH)* + 0.5 H2(g)", "rev-vdW-DF2": -0.14, "r²SCAN+rVV10": -0.23, "optB88-vdW": -0.27, "RPBE": -0.06, "range": "0.21 eV, 120% of their mean size (0.13 eV without RPBE)", "signs": "agree"}, "in_rev-vdW-DF2": {"bonded": "W to 4 W", "bonds_to_the_slab_Å": {"W1–W(s)": [2.51, 2.53, 2.81, 2.81]}, "own_bonds_Å": {"W1–O2": 1.91, "O2–H3": 0.97}, "bader_charge_e": -0.05, "bader_charges_e": {"W1": 0.52, "O2": -1.14, "H3": 0.57}, "work_function_eV": {"clean": 5.02, "with_it": 4.86}, "d_band_centre_of_the_bonded_atoms_when_clean_eV": 0.0, "largest_move_of_a_slab_atom_Å": 0.13, "wavenumbers_cm-1": "41 64 113 149 168 211 448 653 3707", "poses_and_their_eV_above_it_on_the_structures_mesh": [["W to 4 W", 0.0], ["W to 4 W; O to 1 W", 0.37]], "structure_Å": "W1 0.00 0.00 1.88; O2 -0.01 0.02 3.79; H3 0.40 0.62 4.43; W(s) -0.96 -1.37 -0.01; W(s) -1.78 1.25 0.11; W(s) 1.78 -1.27 0.11; W(s) 0.96 1.34 0.00"}, "run_times": ["a search for a fragment's poses with the learned potential PET-MAD (67 atoms): 120 s on 16 vCPUs (AMD EPYC).", "relaxations with a learned potential, and not DFT (67 atoms): 11 s on one shared H100.", "rev-vdW-DF2 relaxation of a slab, 6 runs (64 to 67 atoms): 78 to 491 s each on 16 vCPUs (AMD EPYC, Intel Xeon).", "rev-vdW-DF2 single point on a slab, with a search for lower electronic states, 3 runs (64 to 67 atoms): 122 to 702 s each on 16 vCPUs (AMD EPYC, Intel Xeon).", "r²SCAN+rVV10 single point on a slab, with a search for lower electronic states, 2 runs (64 to 67 atoms): 151 to 154 s each on 16 vCPUs (AMD EPYC).", "optB88-vdW single point on a slab, with a search for lower electronic states, 2 runs (64 to 67 atoms): 45 to 79 s each on 16 vCPUs (AMD EPYC).", "RPBE single point on a slab, with a search for lower electronic states, 2 runs (64 to 67 atoms): 29 to 39 s each on 16 vCPUs (AMD EPYC).", "rev-vdW-DF2 force constants of an adsorbate by finite differences in the DFT code (67 atoms): 545 s on 16 vCPUs (AMD EPYC)."]}